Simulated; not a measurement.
{"formula": "Sr2Sc2Bi2S", "space_group": "I4/mmm", "property": "magnetic moments under pressure", "method": {"name": "r²SCAN+rVV10, from cells of slightly less and more volume with the shape and atoms relaxed, at 0 K", "program": "dft", "known_error": "In our tests of r²SCAN on three strongly magnetic metals, the net moment's fall with pressure was within 12% of the measured one in two of them, but three times too small in YFe₂, and in 29 crystals whose d ln m/d ln V was 1 or more, another meta-GGA found no magnetic order in half, and typically differed by a factor of two in the rest."}, "notes": ["The values leave out spin–orbit coupling."], "caution": "The crystal's structure or ground state is in some doubt; see the notes after the results.", "values": {"log_moment_slope_with_log_volume": 1.89, "hydrostatic_bulk_modulus_GPa": 49.0}, "structure": {"cell": {"a": 4.893, "c": 17.079}, "sites": [["Sr", "4e", 0, 0, 0.1718], ["Sc", "4c", 0, 0.5, 0], ["Bi", "4e", 0, 0, 0.3745], ["S", "2a", 0, 0, 0]], "relaxed_in": "r²SCAN+rVV10", "starting_structure": "a calculated one from the Alexandria database"}, "ground_state": {"method": "r²SCAN+rVV10", "program": "dft", "energy_above_hull_meV_per_atom": 46, "magnetic_order": "ferromagnetic"}, "notes_on_the_results": {"notes": ["With 2% less and more volume (steps of 0.02 in ln V), and the shape and atoms relaxed, in the same magnetic order, the pressure changes by +1.03 and −0.93 GPa, which is a bulk modulus of 49.0 GPa. Each 1% of volume changes a by 0.30% and c by 0.41%.", "The integral of the spin density's size, which is 0.22 μB per atom, changes by −4.61% when squeezed and by +2.93% when stretched, so d ln m/d ln V is 1.89. The net moment changes by −0.061 and +0.035 μB per formula unit.", "The remaining notes are on the crystal's structure and ground state.", "DFT often gives a metal weak moments that the real one lacks, so this one's may not be real."]}, "run_times": {"this_property": ["r²SCAN+rVV10 relaxation in a fixed cell, 7 runs (7 atoms, 392 k-points, spin-polarised): from 7 s (1 step) to 17 s (3 steps) on 16 vCPUs, summing to 90 s."]}}